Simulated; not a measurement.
{"formula": "MgIr2", "space_group": "P6_3/mmc", "property": "surface energy and work function", "of": {"face": "(0 0 0 1)", "terminations": ["half a plane of Mg, with Ir at 0.58 Å beneath it as cut", "half a plane of Mg, with 3 Ir at 1.51 Å beneath it as cut"]}, "method": {"name": "r²SCAN on a slab", "program": "dft", "known_error": "In our r²SCAN tests, work functions were 0.2 eV too low on average and up to 0.7 (37 faces of 16 crystals), and five elements' mean surface energies within 21% of measurement; compounds' are untested."}, "notes": ["The surface stress is rough: in our test on one face of a metal, it went from 0.8 to 1.9 N/m with the mesh and the thickness.", "The cut leaves half of one plane on each side, and a face that ends in a whole plane can have very different values.", "The cut breaks 38.9 Mg–Ir (2.99 to 3.04 Å), 13.0 Ir–Ir (2.60 Å) and 8.7 Mg–Mg (3.03 to 3.20 Å) bonds per nm², for the two new faces together.", "The slab's two sides differ, so its energy and stress are their means, and any pair of numbers is in the order of the terminations.", "The slab is bare and stoichiometric. A learned potential (PET-OMat) chose its cut and starting positions, from which r²SCAN relaxed it, with its middle held. A reconstruction may have been missed, and no other thickness was tried.", "The values leave out spin–orbit coupling."], "values": {"mean_surface_energy_J_per_m2": 2.22, "work_function_eV": [4.09, 4.26], "mean_tensile_surface_stress_averaged_over_directions_N_per_m": 2.5, "outer_atoms_move_out_from_slab_middle_A": [{"Mg": -0.17}, {"Mg": -0.37}]}, "structure": {"cell": {"a": 5.166, "c": 8.39}, "sites": [["Mg", "4f", "1/3", "2/3", 0.0695], ["Ir", "2a", 0, 0, 0], ["Ir", "6h", 0.828, 0.656, 0.25]], "relaxed_in": "r²SCAN", "starting_structure": "a measured one from the Crystallography Open Database", "slab": {"atoms": 48, "thickness_A": 16.8, "surface_cell": {"a": 5.17, "b": 8.95, "gamma": 90.0}}}, "ground_state": {"method": "r²SCAN", "program": "dft", "energy_above_hull_meV_per_atom": 16, "magnetic_order": "none"}, "notes_on_the_results": {"notes": ["Another cut of this face gives 2.21 J/m², as the mean of its two sides.", "Another cut of this face gives 2.21 J/m²."]}, "run_times": {"this_property": ["The learned potential PET-OMat, first guess at the structure, which DFT may not use (12 atoms): 7 s on 4 vCPUs (Intel Xeon).", "The learned potential PET-OMat, screening and relaxations of candidate slabs, 3 runs (at most 112 atoms): from 73 s (1 face) to 3.3 min (12 faces) on 16 vCPUs, summing to 5.8 min.", "r²SCAN relaxation in a fixed cell (48 atoms, 21 k-points, cell with vacuum, 6 steps): 37 s on 16 vCPUs (AMD EPYC 9R45).", "r²SCAN single point, 3 runs: from 80 s (12 atoms, 1,210 k-points) to 3.7 min (48 atoms, 55 k-points, cell with vacuum) on 4 vCPUs (Intel Xeon), summing to 7.9 min.", "r²SCAN relaxation in a fixed cell, 4 runs (cell with vacuum): from 21 s (24 atoms, 49 k-points, 6 steps) to 95 s (48 atoms, 35 k-points, 5 steps) on 16 vCPUs (AMD EPYC), summing to 3.8 min.", "r²SCAN single point, 5 runs: from 20 s (24 atoms, 121 k-points, cell with vacuum) to 2.0 min (48 atoms, 77 k-points, cell with vacuum) on 16 vCPUs (AMD EPYC), summing to 5.0 min.", "r²SCAN single point (12 atoms, 968 k-points): 25 s on 4 vCPUs (AMD EPYC).", "Together these used 4.6 vCPU-hours.", "These runs were for 5 cuts of its faces together."]}}